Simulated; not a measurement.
{"formula": "ScPtGa", "space_group": "P-62m", "property": "relaxed structure and formation energy", "method": {"name": "r²SCAN", "program": "dft", "known_error": "On alloys and other crystals with few anions or none in our tests, it missed measured formation enthalpies by 0.05 eV per atom and volumes by 1.5% on average. Its competing phases and elements may have used any of our builds. Put on one zero, their energies agreed within 0.13 meV per atom in nine of ten, but about one magnetic run in fifty ended in another state."}, "notes": ["A learned potential took the relaxation's first steps, and DFT finished it. No distortion of lower symmetry was looked for, except any that an order of spins or orbitals brings, so the crystal may be unstable against one.", "The values with spin–orbit coupling rest on a further run, with no atom moved. All the others leave it out.", "The hull is built from a list of measured and predicted phases of these elements, in the same method. Most of those were relaxed by a learned potential and then loosely by DFT, which in a few left the potential's cell as it was.", "In our tests the cohesive energies of 22 transition metals missed by 0.4 eV per atom on average, and a compound carries its elements' errors in proportion.", "The states at the Fermi level are averaged over about 0.1 eV.", "A label such as Pt1 counts that element's sites, in the structure's order.", "The formation energy is relative to hcp Sc (ferromagnetic in r²SCAN, unlike the real metal; the moments lower that metal by about 40 meV per Sc atom), fcc Pt and α-Ga."], "caution": "Some of these results are doubtful; see the notes after them.", "values": {"formation_energy_eV_per_atom": -1.148, "energy_above_hull_meV_per_atom": 0, "cohesive_energy_eV_per_atom": 5.33, "band_gap_eV": 0.0, "states_at_fermi_level_per_eV_per_atom": 0.69, "unenhanced_sommerfeld_coefficient_mJ_per_K2_per_mol_of_atoms": 1.62, "density_g_per_cm3": 9.94, "volume_Å3_per_atom": 17.25, "magnetic_order": "none", "formation_energy_with_spin_orbit_eV_per_atom": -1.142, "band_gap_with_spin_orbit_eV": 0.0, "states_at_fermi_level_with_spin_orbit_per_eV_per_atom": 0.59, "dimensions_of_bonding": 3, "is_polar": false, "nearest_neighbours_Å": {"Pt–Ga": 2.6, "Sc–Pt": 2.8}, "neighbours": {"Sc": "5 Pt (4 at 2.80 and 1 at 2.87 Å), 6 Ga (2 at 2.95 and 4 at 3.07 Å) and 2 Sc at 3.45 Å", "Pt1": "6 Ga at 2.60 Å and 3 Sc at 2.87 Å", "Pt2": "3 Ga at 2.66 Å and 6 Sc at 2.80 Å", "Ga": "4 Pt (2 at 2.60 and 2 at 2.66 Å) and 6 Sc (2 at 2.95 and 4 at 3.07 Å)"}, "shortest_distances_of_other_pairs_Å": {"Ga–Ga": 3.38, "Pt–Pt": 3.45}, "lowest_mixture_of_other_formulas": [{"formula": "Sc3Pt2Ga4", "space_group": "C2/m", "share_of_atoms": 0.5, "formation_energy_eV_per_atom": -0.994, "structure_is_from": "OQMD"}, {"formula": "Sc4Pt7Ga6", "space_group": "Im-3m", "share_of_atoms": 0.315, "formation_energy_eV_per_atom": -1.093, "structure_is_from": "Alexandria"}, {"formula": "ScPt", "space_group": "Cmcm", "share_of_atoms": 0.185, "formation_energy_eV_per_atom": -1.32, "structure_is_from": "OQMD"}], "energy_above_that_mixture_meV_per_atom": -63}, "structure": {"cell": {"a": 7.213, "c": 3.446}, "sites": [["Sc", "3f", 0.3981, 0, 0], ["Pt", "1a", 0, 0, 0], ["Pt", "2d", "1/3", "2/3", 0.5], ["Ga", "3g", 0.7296, 0, 0.5]], "relaxed_in": "r²SCAN", "before_relaxation": {"source": "a calculated one from the Open Quantum Materials Database", "space_group": "P-62m", "cell": {"a": 7.249, "c": 3.472}, "sites": [["Sc", "3f", 0.3964, 0, 0], ["Pt", "1a", 0, 0, 0], ["Pt", "2d", "1/3", "2/3", 0.5], ["Ga", "3g", 0.7291, 0, 0.5]]}}, "notes_on_the_results": {"notes": ["The ScPt in the mixture lies 15 meV per atom below a measured form, which is in space group Pm-3m (COD 1523662).", "Another structure of this formula, one from the Materials Project in space group Pnma, lies 5 meV per atom below the crystal, which counts as a tie, and has nearly the same volume.", "The relaxed crystal is itself among the listed phases, one built by analogy with a form of ScPtIn.", "No lower state came from starting with parallel or opposed spins."]}, "run_times": {"relaxation_and_ground_state": ["The learned potential PET-MAD, first guess at the structure, which DFT may not use (9 atoms): 10 s on 4 vCPUs (Intel Xeon).", "r²SCAN single point, 12 runs: from 9 s (9 atoms, 250 k-points, light settings) to 23 s (9 atoms, 250 k-points, spin-polarised, light settings) on 4 vCPUs (Intel Xeon), summing to 3.4 min.", "r²SCAN single point, 5 runs (18 atoms, spin-polarised, light settings): from 8 s (5×5×5 k-mesh) to 39 s (180 k-points) on 16 vCPUs (Intel Xeon), summing to 2.2 min.", "r²SCAN relaxation (9 atoms, 275 k-points, 5 steps): 31 s on 4 vCPUs (Intel Xeon).", "r²SCAN relaxation (9 atoms, 686 k-points, 6 steps): 17 s on 16 vCPUs (Intel Xeon).", "r²SCAN single point with band energies (9 atoms, 432 k-points, bands at 140 k-points): 13 s on 16 vCPUs (Intel Xeon).", "r²SCAN single point with density of states (9 atoms, 144 k-points, 1,152-point k-mesh for the density of states): 12 s on 4 vCPUs (Intel Xeon).", "r²SCAN+SOC single point with density of states (9 atoms, 144 k-points, 1,152-point k-mesh for the density of states): 33 s on 16 vCPUs (Intel Xeon).", "Together these used 69 vCPU-minutes."]}}